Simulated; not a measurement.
{"formula": "Tl3ZrSb3S8", "space_group": "R-3m", "property": "refractive index and optical absorption", "method": {"name": "r²SCAN+rVV10 by independent particles, moved to HSE06's gap, without excitons, local fields, phonons or spin–orbit coupling", "program": "dft", "known_error": "In our tests on 54 crystals with direct gaps over 1.2 eV, it missed the refractive index measured below the gap by 3% on average, while Abbe numbers were about a quarter too high, and absorption near the edge was often only half the measured."}, "notes": ["If p, d or f levels of Tl and Sb form a band edge, spin–orbit coupling mixes them, which can brighten a weak or forbidden transition, though not one that parity forbids, and can shrink the spread between polarisations.", "The onsets share the error of HSE06's gap. In our tests on 56 compounds of Tl, Pb or Bi, HSE06 without spin–orbit coupling missed the measured gap by 0.5 eV on average, and was usually too wide.", "The remaining notes are on the crystal's structure and ground state.", "The ground state's two gaps alone don't show whether spin–orbit coupling has inverted the bands.", "Without spin–orbit coupling, a narrow gap in r²SCAN+rVV10 of a compound of Sb, Te, Hg or Tl can be too wide as well as too narrow.", "With spin–orbit coupling a gap in r²SCAN+rVV10 is usually too narrow, unless the bands are inverted, so it needn't be nearer the real one than the gap without."], "caution": "Some of these results are doubtful; see the notes after them.", "values": {"refractive_index_at_long_wavelengths": 3.54, "electronic_permittivity": 12.6, "refractive_index_at_589_nm": 4.89, "refractive_index_at_589_nm_by_polarisation": {"across c": 5.25, "along c": 4.1}, "birefringence_at_long_wavelengths": 0.187, "birefringence_at_589_nm": 1.148, "abbe_number": null, "onset_of_direct_absorption_at_1_per_μm_eV": 1.44, "onset_above_band_gap_eV": 0.57, "onset_of_direct_absorption_at_10_per_μm_eV": 1.93, "direct_absorption_at_589_nm_per_μm": 24, "efficiency_of_an_ideal_solar_cell_0.5_μm_thick_by_direct_absorption_percent": 17.9}, "structure": {"cell": {"a": 7.844, "c": 22.215}, "sites": [["Tl", "9d", 0.5, 0, 0.5], ["Zr", "3a", 0, 0, 0], ["Sb", "9e", 0.5, 0, 0], ["S", "6c", 0, 0, 0.2639], ["S", "18h", 0.159, 0.841, 0.0653]], "relaxed_in": "r²SCAN+rVV10", "starting_structure": "a calculated one from the Alexandria database"}, "ground_state": {"method": "r²SCAN+rVV10", "program": "dft", "energy_above_hull_meV_per_atom": 27, "magnetic_order": "none"}, "notes_on_the_results": {"notes": ["Every transition is moved up by 0.23 eV, which makes the least direct gap 0.89 eV, as in HSE06. That is also its band gap, to within 0.02 eV.", "The transition across r²SCAN+rVV10's least direct gap, at Γ, is weak: its Kane energy 2|p|²/m is 0.20 eV, as a mean over polarisations (0.00 across c and 0.61 along c). The first transition at that point whose mean Kane energy is 1 eV or more lies 0.45 eV higher.", "Direct absorption that is under 1 per μm, but can still matter in a thick piece, begins at the least direct gap of 0.89 eV.", "Some polarisation reaches 1 per μm at 1.40 eV, and at 1.55 eV all of them do, a spread of 0.15 eV. By axis, it is first reached at 1.40 eV across c and 1.55 eV along c.", "Up to 8 eV, the mean ε₂, smoothed, has peaks of 15 at 2.3 eV and 18 at 3.6 eV.", "Light of 589 nm lies above the direct gap, so the index there is the real part of a complex one, which we haven't tested and which can change fast with the wavelength. The mean index doesn't rise from 656 nm to 486, where it is 4.63 and 3.98, so it has no Abbe number.", "Sunlight (AM1.5G) offers 52.1 mA/cm² above the band gap of 0.87 eV, of which a film 500 nm thick on a mirror, with no reflection at its front, absorbs 33.9. With only the radiative loss of a perfect absorber with that gap, a film's efficiency would be 17.9%.", "Spin–orbit coupling, which is left out, narrows the least direct gap by 0.16 eV, and may move the onsets by as much."]}, "run_times": {"this_property": ["HSE06 single point with band energies (15 atoms, 50 k-points, bands at 1 k-point): 74 s on 16 vCPUs (AMD EPYC).", "r²SCAN+rVV10 single point with independent-particle optics, 2 runs (15 atoms, 108 k-points): 24 s (1 k-point for the optics, 28 empty bands) and 16 min (77 empty bands) on 4 vCPUs (AMD EPYC).", "Together these used 83 vCPU-minutes."]}}